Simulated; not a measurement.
{"step": "Pt(C2H5)F5* → PtF5* + C2H5*", "face": "Pt(111)", "about": "Part of a network of reactions for the thermal atomic layer deposition of Pt on itself. The slab was cut from the crystal at rev-vdW-DF2's lattice (a = 3.954 Å), and is 6.8 Å thick, with its lowest 50% of atoms held. In rev-vdW-DF2's tests of this slab with Cl, CO and an adatom, a finer k-mesh than the energies' moved an energy of adsorption by up to 0.02 eV (1.5%), a wider cell (where the site was the same) by 0.03 eV (1.7%), and more held layers by 0.04 eV (2.7%), where the percentages are of those energies' mean size.", "method": "Plane-wave PAW DFT in our DFT code. rev-vdW-DF2 made the structures and vibrations, from starts that learned potentials proposed, and r²SCAN+rVV10, optB88-vdW and RPBE are single points on those structures. optB88-vdW is close kin to rev-vdW-DF2, so their agreement shows little, and RPBE has no dispersion, so it binds large fragments too weakly. A star marks what is adsorbed. Each fragment is alone in its cell on a clean face, where a film that grows is crowded and rough. Energies are electronic, with no zero-point energy unless they say so. The slab is Pt76, with its lowest 38 atoms held, in a cell of 1.29 nm² by 25 Å, with a dipole correction. Its k-mesh is 2×2 shifted for structures and 3×3 shifted for energies, which are extrapolated from a Gaussian smearing of 0.2 eV. Each energy had a search for lower electronic states. rev-vdW-DF2's also tested for a magnet, and the other methods have spin only where it found one. Wavenumbers are with the slab held still, so by the reduced mass the stretch of a bond to one of its atoms is too low, by up to about half where that atom is much the lighter. Reactants and products are each at their lowest found, and apart, from runs that aren't among those timed here. Atoms count as bonded within 1.22 times the sum of their covalent radii plus 0.1 Å, and hollows of different stacking aren't told apart.", "search": "The learned potential PET-MAD began 36 scans and 80 guesses with the bonds half made, and refined the lowest, which it also tried at 24 other places. Another learned potential climbed from 32 copies of the lowest tops. DFT tried 1 of the lowest paths, and a lower one may exist. Moves between sites and conformers are taken to be faster than the step. One calculator jumped between all these structures, which is the likely cause of any warning on its trajectory's energy.", "known_errors": ["Against 15 barriers of small molecules on Ru, Rh, Ir and NiAl, derived from measurements (three are those of functionals that match molecular beams, one of them RPBE), the mean absolute error was 0.41 eV (46% of the mean size) in rev-vdW-DF2, 0.50 (55%) in r²SCAN+rVV10, 0.35 (39%) in optB88-vdW and 0.16 (18%) in RPBE. On average rev-vdW-DF2 put the 7 from the gas 0.56 eV (77%) too low, the 5 splittings on the surface 0.29 eV (31%) too low and the 3 recombinations 0.28 eV (22%) too high. In rev-vdW-DF2, 29 differences between them of over 0.2 eV (0.87 on average) were 58% off, and 86% had the right sign. So rev-vdW-DF2 missed our pass mark (0.2 eV and 25%, with differences under 50% off and 85% right in sign). RPBE met it. Trends between faces are barely tested. No measured case had a halogen, a precursor or a large ligand, or was on Mo or a silicide.", "In all 26 whole reactions that were checked against tabulated enthalpies (of metal halides, carbonyls and RuO₄), all four methods put the way from the gaseous precursor to the film too far uphill, by a mean 1.6 to 1.9 eV a molecule (47% to 57% of the mean size). Their spread doesn't show this error, and how it's shared among the steps is unknown.", "A random 162 steps were searched again on PET-MAD alone, about three times as hard and from another seed. In rev-vdW-DF2 its top was over 0.1 eV lower (about 14% of a typical barrier) in 24, and that much higher in 11. Only 10 of the lower ones were converged saddles that lead to the products, and those were at most 0.5 eV lower.", "As a test of the program alone, VASP made r²SCAN+rVV10 single points on the same structures for 1099 steps of smaller fragments without spin. Its barriers differed from our DFT code's by a mean 0.004 eV (0.6% of their mean size), and by at most 0.03."], "outcome": "On the lowest proposed path DFT couldn't converge this step's saddle, so the barrier is only an estimate, which may be too high or too low. The top is no stationary point: DFT relaxed it with its reacting coordinates held where PET-MAD's path was highest, and with springs on any other bond within the adsorbate that was about to part. ", "reaction_energy_eV": {"rev-vdW-DF2": 0.16, "r²SCAN+rVV10": 0.08, "optB88-vdW": 0.19, "RPBE": 0.47, "range": "0.39 eV, 173% of their mean size (0.11 eV without RPBE)", "signs": "agree"}, "in_rev-vdW-DF2": {"apart": {"Pt(C2H5)F5*": "F to 1 Pt (×3)", "PtF5*": "Pt to 1 Pt; F to 1 Pt (×2)", "C2H5*": "C to 1 Pt"}, "at_the_top": {"bonds_to_the_slab_Å": {"C2–Pt(s)": [2.19], "F10–Pt(s)": [2.12], "F11–Pt(s)": [2.13]}, "own_bonds_Å": {"Pt1–C2": 2.24, "C2–H4": 1.15, "C2–C5": 1.51, "Pt1–F9": 1.93, "Pt1–F10": 2.02, "Pt1–F11": 2.02, "Pt1–F12": 1.94, "Pt1–F13": 1.92}, "bader_charge_e": -0.79, "bader_charges_e": {"Pt1": 1.73, "C2": -0.34, "C5": 0.04, "F9": -0.52, "F10": -0.55, "F11": -0.55, "F12": -0.52, "F13": -0.52}, "work_function_eV": {"clean": 5.95, "with_it": 7.26}, "d_band_centre_of_the_bonded_atoms_when_clean_eV": -2.18, "largest_move_of_a_slab_atom_Å": 0.21, "wavenumbers_cm-1": "561i 33 36 62 76 87 101 151 184 191 207 212 219 235 259 273 322 324 344 415 459 464 562 594 601 850 918 982 1041 1054 1233 1348 1367 1391 2392 2609 2824 2945 2981"}}, "run_times": ["a search for a fragment's poses with the learned potential PET-MAD (89 atoms): 722 s on 16 vCPUs (AMD EPYC).", "a search for a step's saddles with the learned potential PET-MAD (89 atoms): 5,821 s on 16 vCPUs (AMD EPYC).", "rev-vdW-DF2 search for a saddle and its ends in our DFT code, with the learned potential PET-MAD choosing the steps (89 atoms): 7,515 s on 16 vCPUs (AMD EPYC).", "rev-vdW-DF2 relaxation of a slab in our DFT code (76 atoms): 85 s on 16 vCPUs (Intel Xeon).", "rev-vdW-DF2 single point on a slab in our DFT code, with a search for lower electronic states, 3 runs (76 to 89 atoms): 26 to 753 s each on 16 vCPUs (AMD EPYC).", "r²SCAN+rVV10 single point on a slab in our DFT code, with a search for lower electronic states, 2 runs (76 to 89 atoms): 201 to 223 s each on 16 vCPUs (AMD EPYC).", "optB88-vdW single point on a slab in our DFT code, with a search for lower electronic states, 2 runs (76 to 89 atoms): 106 to 385 s each on 16 vCPUs (AMD EPYC, Intel Xeon).", "RPBE single point on a slab in our DFT code, with a search for lower electronic states, 2 runs (76 to 89 atoms): 80 to 88 s each on 16 vCPUs (AMD EPYC, Intel Xeon).", "searches for saddles and their ends with a learned potential, and not DFT (89 atoms): 37 s on one shared H100.", "rev-vdW-DF2 force constants of an adsorbate by finite differences in our DFT code, 3 runs (89 atoms): 945 to 1,591 s each on 16 vCPUs (AMD EPYC, Intel Xeon)."]}